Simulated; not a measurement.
{"formula": "Ca5(PO4)3F", "space_group": "P6_3/m", "property": "electronic permittivity and Born charges", "method": {"name": "HSE06 perturbation theory, with the ions held, on the structure from r²SCAN", "program": "dft", "known_error": "In our tests of HSE06 on 19 crystals without moments, the electronic permittivity was typically 2% from the measured one, and at worst 35% too low."}, "notes": ["The indices and the reflectance, at normal incidence, hold well below the gap and above the vibrations, and the polarisability is by Clausius and Mossotti's relation. A single permittivity is a mean over directions, and the single index and the reflectance follow from the mean electronic permittivity. The principal indices are listed lowest first, and the birefringence is their spread.", "Tensors have x along a and y in the plane of a and b, and a Born tensor is that of the atom at its site's listed position, with a row for each direction of the field. An element's sites are numbered in the structure's order.", "The structure's stability wasn't tested in HSE06.", "The remaining notes are on the crystal's structure and ground state.", "The gap in r²SCAN is typically 20 to 30% too narrow, by our tests."], "structure": {"cell": {"a": 9.365, "c": 6.869}, "sites": [["Ca", "4f", "1/3", "2/3", 0.0009], ["Ca", "6h", 0.0053, 0.2478, 0.25], ["P", "6h", 0.3986, 0.3686, 0.25], ["O", "6h", 0.1576, 0.6727, 0.25], ["O", "6h", 0.5333, 0.1225, 0.25], ["O", "12i", 0.0856, 0.3415, 0.5696], ["F", "2a", 0, 0, 0.25]], "relaxed_in": "r²SCAN", "starting_structure": "a measured one from the Crystallography Open Database"}, "values": {"electronic_permittivity": 2.67, "refractive_index": 1.64, "principal_refractive_indices": [1.635, 1.635, 1.636], "birefringence": 0.001, "reflectance_below_the_gap": 0.058, "electronic_polarisability_Å3_per_formula_unit": 22.3, "electronic_permittivity_tensor": [[2.67, 0, 0], [0, 2.67, 0], [0, 0, 2.68]], "born_charges_e": [{"site": "Ca1", "mean": 2.42, "tensor": [[2.37, -0.06, 0], [0.06, 2.37, 0], [0, 0, 2.53]]}, {"site": "Ca2", "mean": 2.46, "tensor": [[2.57, 0.11, 0], [0.08, 2.36, 0], [0, 0, 2.46]]}, {"site": "P", "mean": 3.28, "tensor": [[3.46, -0.22, 0], [-0.27, 3.2, 0], [0, 0, 3.19]]}, {"site": "O1", "mean": -1.79, "tensor": [[-2.47, -0.41, 0], [-0.45, -1.45, 0], [0, 0, -1.44]]}, {"site": "O2", "mean": -1.72, "tensor": [[-2.09, 0.38, 0], [0.38, -1.74, 0], [0, 0, -1.33]]}, {"site": "O3", "mean": -1.72, "tensor": [[-1.62, 0.08, 0.27], [0.11, -1.37, -0.27], [0.3, -0.27, -2.16]]}, {"site": "F", "mean": -1.27, "tensor": [[-1.52, 0.04, 0], [-0.04, -1.52, 0], [0, 0, -0.77]]}]}, "measured": ["The measured refractive index is 1.628, for light polarised along c, in white light, with oils standardised in sodium light, by immersion in oils, on a powder (Swanson et al., NBS Monograph 25, Section 3, 1964).", "The measured refractive index is 1.633, for light polarised in the basal plane, in white light, with oils standardised in sodium light, by immersion in oils, on a powder (Swanson et al., NBS Monograph 25, Section 3, 1964).", "An index that is measured with visible or near-infrared light lies above its long-wavelength limit, and the more so the nearer the light is to the gap.", "Measured: electronic permittivity 2.66 (apatite, in the basal plane).", "Measured: electronic permittivity 2.67 (apatite, along c).", "Measured: refractive index 1.63 (single crystal, at 587.6 nm).", "Measured: refractive index 1.634 (fluorapatite, hexagonal, at 589 nm).", "Measured: refractive index 1.633 (fluorapatite, at 589 nm, synthetic).", "Measured: size of the birefringence 0.003 (apatite, at 589 nm).", "Measured: size of the birefringence 0.003 (fluorapatite, synthetic)."], "ground_state": {"method": "r²SCAN", "program": "dft", "energy_above_hull_meV_per_atom": 0, "magnetic_order": "none"}, "run_times": {"this_property": ["HSE06 single point (42 atoms, 12 k-points): 30 s on 16 vCPUs (AMD EPYC).", "HSE06 DFPT permittivity and Born charges with their ground state (42 atoms, 12 k-points): 9.8 min on 32 vCPUs (AMD EPYC).", "Together these used 5.4 vCPU-hours."]}}